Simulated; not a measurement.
{"formula": "UB2", "space_group": "P6/mmm", "property": "a structure, formation energy and energy above competing phases from up to four learned potentials", "method": {"name": "a look by learned potentials, starting from the crystal as relaxed in r²SCAN", "program": "UPET 0.3.1; MACE 0.3.16; ASE 3.30", "run_in": "the learned potential PET-OMATPES", "as_run": ["Learned potentials relaxed the crystal again, with its symmetry kept, so the structure and all values here come from their relaxations and not from DFT's. They give no moments and no gap. This is PET-OMATPES's structure."], "in_general": "Up to four learned potentials, and not DFT, relax the crystal, its elements and its likeliest competing phases: PET-MAD 1.6 and PET-OMATPES, which learned r²SCAN, and PET-OMat and MACE-MPA-0, which learned PBE. The first that suits it gives the values. None has dispersion or tells magnetic orders apart. For nine in ten dense, nonmagnetic crystals, volume was within 1% of r²SCAN's, and energy above competing phases within 25 meV per atom. ASE relaxes each structure, and our own scripts compare their energies. A gas is taken as a solid, with a fixed correction to r²SCAN's gas in the potentials that learned that functional."}, "notes": ["potential | learned from | space group | volume (Å³ per atom) | formation energy (eV per atom) | height above the lowest mixture (meV per atom)", "PET-MAD is left out, since it didn't learn U soundly.", "Fixed settings of the potentials' relaxations of a crystal and its competing phases, unless a run says otherwise: BFGS moves the atoms and the cell together, in steps of up to 0.15 Å, until the forces are under 0.003 eV/Å or ten energies in a row lie within 0.04 meV per atom. It stops after 300 steps, or fewer in a cell of over 20 atoms, and has then settled only if its energy moved by under 2 meV per atom in the last fifth of those steps."], "structure": {"cell": {"a": 3.086, "c": 4.054}, "sites": [["U", "1a", 0, 0, 0], ["B", "2d", "1/3", "2/3", 0.5]], "relaxed_in": "r²SCAN", "starting_structure": "a measured one from the Crystallography Open Database"}, "values": {"volume_in_a_learned_potential_at_its_own_relaxed_structure_in_Å³_per_atom": 11.12, "formation_energy_in_a_learned_potential_at_its_own_relaxed_structures_in_eV_per_atom": -0.602, "energy_above_competing_phases_in_a_learned_potential_at_its_own_relaxed_structures_in_meV_per_atom": -142}, "notes_on_the_results": {"notes": ["Learned potentials relaxed the crystal again, with its symmetry kept, so the structure and all values here come from their relaxations and not from DFT's. They give no moments and no gap. This is PET-OMATPES's structure.", "Relaxed UB₂: space group P6/mmm, 3 atoms in the primitive cell, 11.12 Å³ per atom, 12.92 g/cm³", "{\"group\": \"P6/mmm\", \"cell\": {\"a\": 3.085, \"c\": 4.047}, \"sites\": [[\"U\", \"1a\", 0, 0, 0], [\"B\", \"2d\", \"1/3\", \"2/3\", 0.5]]}", "Neighbours: U has 12 B at 2.70 Å and 6 U at 3.09 Å. B has 3 B at 1.78 Å and 6 U at 2.70 Å.", "PET-OMATPES | r²SCAN | P6/mmm | 11.12 | −0.602 | −142", "PET-OMat | PBE | P6/mmm | 11.01 | −0.580 | −163", "MACE-MPA-0 | PBE | P6/mmm | 10.94 | −0.587 | −153", "Each potential's energies are on its own scale. It relaxed the elements too, and the listed phase that was likeliest to compete: one compound of another formula. In PET-OMATPES the energy above these competing phases is −142 meV per atom, which is the height above the mixture.", "In each potential, the lowest mixture is 83% UB₄ (from the Materials Project, space group P4/mbm) and 17% elemental U (space group Cmcm), by atoms.", "Relaxing the crystal took 4 steps in PET-OMATPES (from PET-OMat's result), 7 steps in PET-OMat and 5 steps in MACE-MPA-0."]}, "run_times": {"this_calculation": ["The learned potentials MACE-MPA-0, PET-OMat and PET-OMATPES, relaxation in each, 5 runs: from 20 s (3 atoms) to 30 s (20 atoms) on 4 vCPUs, summing to 2.0 min.", "The learned potentials MACE-MPA-0, PET-MAD, PET-OMat and PET-OMATPES, relaxation in each (12 atoms): 28 s on 4 vCPUs (AMD EPYC).", "Together these used 10 vCPU-minutes."]}}